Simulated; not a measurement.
{"formula": "TiIrAl3", "space_group": "Pm-3m", "property": "magnetic ordering temperature, exchange couplings and magnons", "method": {"name": "r²SCAN linear response, with a classical Monte Carlo", "program": "The DFT code and UppASD 6.0.2"}, "notes": ["The spins are turned slightly, with all the electrons free to relax, and the energy is mapped on E = −Σ J e·e over pairs of unit vectors, so a positive J favours parallel spins.", "The Curie–Weiss temperature is much rougher than an ordering temperature, and can have the wrong sign where couplings compete.", "A coupling's neighbours are the number of such pairs that an atom of its first site has, on average.", "The values leave out spin–orbit coupling.", "The remaining notes are on the crystal's structure and ground state.", "r²SCAN can give a metal moments that are too large, or that the real one lacks, and can choose the wrong order."], "caution": "Some of these results are doubtful; see the notes after them.", "values": {"neel_temperature_K": 90, "mean_field_temperature_K": 111, "curie_weiss_temperature_K": 49, "model_keeps_the_order": true, "magnon_bandwidth_meV": 145, "fastest_magnon_speed_km_per_s": 39, "mean_spins_with_what_they_induce_μB": {"Ti": 1.49}, "chief_couplings": [{"pair": "Ti–Ti", "distance_Å": 4.33, "neighbours": 4, "spins": "parallel", "J_meV": 7.32}, {"pair": "Ti–Ti", "distance_Å": 4.33, "neighbours": 4, "spins": "opposed", "J_meV": -6.06}, {"pair": "Ti–Ti", "distance_Å": 6.13, "neighbours": 4, "spins": "opposed", "J_meV": -4.16}, {"pair": "Ti–Ti", "distance_Å": 6.13, "neighbours": 2, "spins": "opposed", "J_meV": 1.7}, {"pair": "Ti–Ti", "distance_Å": 7.51, "neighbours": 12, "spins": "67% opposed", "J_meV": 1.22}, {"pair": "Ti–Ti", "distance_Å": 7.51, "neighbours": 4, "spins": "parallel", "J_meV": 0.59}, {"pair": "Ti–Ti", "distance_Å": 8.67, "neighbours": 4, "spins": "parallel", "J_meV": 1.85}, {"pair": "Ti–Ti", "distance_Å": 8.67, "neighbours": 2, "spins": "parallel", "J_meV": -0.76}, {"pair": "Ti–Ti", "distance_Å": 8.67, "neighbours": 6, "spins": "parallel", "J_meV": 0.04}, {"pair": "Ti–Ti", "distance_Å": 9.69, "neighbours": 16, "spins": "half opposed", "J_meV": -0.65}, {"pair": "Ti–Ti", "distance_Å": 10.62, "neighbours": 4, "spins": "opposed", "J_meV": -1.45}, {"pair": "Ti–Ti", "distance_Å": 10.62, "neighbours": 2, "spins": "opposed", "J_meV": 0.86}, {"pair": "Ti–Ti", "distance_Å": 10.62, "neighbours": 2, "spins": "opposed", "J_meV": -0.75}]}, "structure": {"cell": {"a": 6.13}, "sites": [["Ti", "3c", 0, 0.5, 0.5], ["Ir", "3d", 0.5, 0, 0], ["Al", "1b", 0.5, 0.5, 0.5], ["Al", "8g", 0.223, 0.223, 0.223]], "relaxed_in": "r²SCAN", "starting_structure": "a calculated one from the Alexandria database"}, "ground_state": {"method": "r²SCAN", "program": "dft", "energy_above_hull_meV_per_atom": 82, "magnetic_order": "antiferromagnetic"}, "notes_on_the_results": {"notes": ["With all its spins parallel, the crystal lies 34 meV per spin above this order in r²SCAN, which is far more than in the model. So its spins don't follow the model, and none of these values can be relied on.", "In this calculation it is a metal.", "All of one atom's couplings add up to: Ti +81.7 meV. In such a sum each counts as positive where it favours this order. The model fades them out between 12 and 24 Å, and each sum is of the faded ones, though the chief couplings are given whole. Pairs that the crystal's symmetry relates have different couplings in this order, which no Heisenberg model on a rigid lattice would give. One cause may be that the order strains the cell, so that the pairs' lengths differ from those listed by up to 0.07 Å. The couplings are therefore averaged for all but the magnons, and then add up to: Ti +28.7 meV. In the model, parallel spins lie 8.1 meV per spin above this order, with the structure held.", "In the model this order is stable against every small turn, so no spiral, canting or other order lies lower.", "Couplings that oppose this order cancel 53% of those that favour it. The Monte Carlo's figure is sensitive to errors in that share.", "The magnons are from linear spin-wave theory without anisotropy. The higher magnons would be broadened by the electrons' spin flips.", "The response is on a k-mesh of 216 points, with a smearing of 0.1 eV.", "A metal's distant couplings converge slowly. In our test on 142 metals of up to 16 atoms, by the force theorem, a k-mesh 1.5 times as fine, with the couplings faded out by 36 Å, changed the mean-field temperature by a median 1%. It changed those stiffnesses and magnon speeds that we would give as values by a median 3%, and one in ten by over 14%, and it reversed the order's stability against small turns in 9 of the metals.", "The remaining notes are on the crystal's structure and ground state.", "In its magnetic order, a distortion strains the crystal by up to 0.6% and shifts atoms by up to 0.06 Å, which is averaged out in the structure that is given."]}, "run_times": {"this_property": ["r²SCAN single point (30 atoms, 50 k-points, spin-polarised, light settings): 7 s on 16 vCPUs (AMD EPYC).", "r²SCAN single point with exchange couplings (30 atoms, 6×6×6 k-mesh, spin-polarised): 18 min on 16 vCPUs (Intel Xeon).", "UppASD, classical Heisenberg Monte Carlo temperature scan with the model's ground state and spin waves (6 spins and 2,166 couplings per cell, supercells of some thousands of spins): 6.7 min on 2 vCPUs (AMD EPYC).", "Together these used 5.0 vCPU-hours."]}}